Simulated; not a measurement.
{"formula": "Mg4Te3S", "space_group": "Pmm2", "property": "Raman spectrum", "method": {"name": "harmonic modes at Γ, from force constants by displacements in r²SCAN+rVV10, and Born charges and Raman tensors by perturbation theory in r²SCAN, with Placzek's formula for a powder's areas at 532 nm and 300 K, off resonance", "program": "The DFT code, with our own scripts for the modes, their symmetries and their areas", "known_error": "In our tests on 40 insulators, half of 110 measured Raman lines were met within 1.4%, and nine in ten within 7%; the line of largest area was the one that is measured strongest in 8 of 10 crystals (whose spectra we took from memory), and no efficiency was set against a measured one."}, "notes": ["Strongest means of largest area. Widths aren't calculated, and a narrow line may stand taller.", "Only a few kinds of bond are examined in naming a mode's motion, so it may also stretch others.", "Stability away from Γ wasn't calculated.", "The values leave out spin–orbit coupling.", "The remaining notes are on the crystal's structure and ground state.", "The gap in r²SCAN+rVV10 is typically 20 to 30% too narrow, by our tests."], "caution": "Some of these results are doubtful; see the notes after them.", "values": {"lines_allowed_by_symmetry": 21, "strongest_line_cm-1": 114, "strongest_line_percent_of_area": 22, "strongest_line_efficiency_1e-9_per_cm_per_sr": 67, "total_efficiency_1e-9_per_cm_per_sr": 310, "lines": [{"frequency_cm-1": 48, "symmetry": "A2", "area_percent_of_strongest": null, "kinetic_energy_and_motion": "Te 86%"}, {"frequency_cm-1": 49, "symmetry": "B1", "area_percent_of_strongest": null, "kinetic_energy_and_motion": "Te 80%, Mg 18%"}, {"frequency_cm-1": 63, "symmetry": "B2", "area_percent_of_strongest": 2, "kinetic_energy_and_motion": "Te 79%, Mg 19%"}, {"frequency_cm-1": 79, "symmetry": "A1", "area_percent_of_strongest": 33, "kinetic_energy_and_motion": "Te 76%, Mg 19%"}, {"frequency_cm-1": 84, "symmetry": "B2", "area_percent_of_strongest": 5, "kinetic_energy_and_motion": "Te 85%"}, {"frequency_cm-1": 93, "symmetry": "B1", "area_percent_of_strongest": "<1", "kinetic_energy_and_motion": "Mg 46%, S 40%"}, {"frequency_cm-1": 114, "symmetry": "A1", "area_percent_of_strongest": 100, "kinetic_energy_and_motion": "Te 95%"}, {"frequency_cm-1": 155, "symmetry": "B2", "area_percent_of_strongest": "<1", "kinetic_energy_and_motion": "S 40%, Mg 36%, Te 24%"}, {"frequency_cm-1": 175, "symmetry": "A1", "area_percent_of_strongest": 18, "kinetic_energy_and_motion": "S 42%, Te 32%, Mg 26%"}, {"frequency_cm-1": 236, "symmetry": "B2", "area_percent_of_strongest": 3, "kinetic_energy_and_motion": "Mg 82%, Te 16%"}, {"frequency_cm-1": 240, "symmetry": "B1", "area_percent_of_strongest": 6, "kinetic_energy_and_motion": "Mg 83%, Te 17%"}, {"frequency_cm-1": 242, "symmetry": "A1", "area_percent_of_strongest": 17, "kinetic_energy_and_motion": "Mg 86%"}, {"frequency_cm-1": 244, "symmetry": "B2", "area_percent_of_strongest": 17, "kinetic_energy_and_motion": "Mg 86%"}, {"frequency_cm-1": 249, "symmetry": "B1", "area_percent_of_strongest": 12, "kinetic_energy_and_motion": "Mg 84%"}, {"frequency_cm-1": 249, "symmetry": "A2", "area_percent_of_strongest": 2, "kinetic_energy_and_motion": "Mg 86%"}, {"frequency_cm-1": 272, "symmetry": "A1", "area_percent_of_strongest": 92, "kinetic_energy_and_motion": "Mg 86%"}, {"frequency_cm-1": 273, "symmetry": "B2", "area_percent_of_strongest": 16, "kinetic_energy_and_motion": "Mg 90%"}, {"frequency_cm-1": 284, "symmetry": "A1", "area_percent_of_strongest": 45, "kinetic_energy_and_motion": "Mg 81%, S 18%"}, {"frequency_cm-1": 284, "symmetry": "B1", "area_percent_of_strongest": 12, "kinetic_energy_and_motion": "Mg 50%, S 50%; stretches Mg–S"}, {"frequency_cm-1": 314, "symmetry": "A1", "area_percent_of_strongest": 73, "kinetic_energy_and_motion": "Mg 80%, S 20%; stretches Mg–S"}, {"frequency_cm-1": 325, "symmetry": "B2", "area_percent_of_strongest": 7, "kinetic_energy_and_motion": "Mg 54%, S 46%; stretches Mg–S"}], "optical_modes_by_where_symmetry_allows_them": {"Raman": "2A2", "Raman and infrared": "7A1 + 5B1 + 7B2"}, "mean_electronic_permittivity": 4.78}, "structure": {"cell": {"a": 4.413, "b": 8.891, "c": 6.171}, "sites": [["Mg", "1a", 0, 0, 0], ["Mg", "1b", 0, 0.5, 0.0623], ["Mg", "2h", 0.5, 0.2737, 0.4969], ["Te", "1c", 0.5, 0, 0.2703], ["Te", "2g", 0, 0.2645, 0.7666], ["S", "1d", 0.5, 0.5, 0.2635]], "relaxed_in": "r²SCAN+rVV10", "starting_structure": "a calculated one from the Materials Project"}, "ground_state": {"method": "r²SCAN+rVV10", "program": "dft", "energy_above_hull_meV_per_atom": 44, "magnetic_order": "none"}, "notes_on_the_results": {"notes": ["Its lines under 50 cm⁻¹ aren't counted among the strongest, in the shares or in the efficiencies. They lie close to the laser's own line, and their areas go nearly as the inverse square of an unsure frequency. As calculated, and in percent of the strongest line above 50 cm⁻¹, those areas are 6 at 48 and under 1 at 49 cm⁻¹.", "The line at 272 cm⁻¹ is 92% as strong as the strongest, so a small error could make them change places.", "In the vibration at 114 cm⁻¹, with the largest move of an atom taken as 0.1 Å, the first-order changes of length include +0.02 to +0.03 Å for Mg–S (2.47 to 2.53 Å long, and changing most at 2.53) and −0.08 to +0.04 Å for Mg–Te (2.76 to 2.81 Å long, and changing most at 2.76).", "For the three strongest lines above 50 cm⁻¹, the sites with at least 15% of the kinetic energy are: Te2 (64%) and Te1 (31%) in the A1 line at 114 cm⁻¹; Mg1 (35%), Mg2 (28%) and Mg3 (24%) in the A1 line at 272 cm⁻¹; Mg3 (73%) and S (20%) in the A1 line at 314 cm⁻¹. An element's sites are numbered in the structure's order.", "With a least direct gap of only 2.40 eV in r²SCAN+rVV10, the Raman strengths are rough, and in our test a gap of 1.2 eV gave ZnO the wrong strongest line. They grow fast as a gap narrows, so any error in the gap shows in them, and a laser of 2.33 eV that is near the real gap, or above it, gives other strengths, by resonance.", "Polar modes are given at their transverse frequencies, with only the Raman area that is scattered within about 15 cm⁻¹ of those. Their longitudinal and oblique waves scatter at other frequencies, up to 356 cm⁻¹, and are left out of the lines, the total and the shares.", "The remaining notes are on the crystal's structure and ground state.", "Another structure of this formula, one from Alexandria in space group Pmn2_1, lies 15 meV per atom below the crystal."]}, "run_times": {"this_property": ["r²SCAN+rVV10 finite-difference Γ-point phonons with their ground state (8 atoms, 72 k-points): 5 s on one H100 GPU.", "r²SCAN DFPT permittivity and Born charges with their ground state (8 atoms, 72 k-points, further k-points of its own for the field's response): 2.3 min on 4 vCPUs (Intel Xeon Platinum 8488C).", "r²SCAN DFPT Raman tensors and χ⁽²⁾ with their ground state (8 atoms, 60 k-points, 216-point k-mesh for the density and further k-points of its own for the field's response): 3.2 min on 16 vCPUs (AMD EPYC).", "Together these used 61 vCPU-minutes and 5 s of an H100."]}}